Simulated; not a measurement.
{"formula": "Ru2GeSb", "space_group": "Pmc2_1", "property": "band gap", "method": {"name": "HSE06, without phonons or spin–orbit coupling, but for the values that name the coupling", "program": "dft", "known_error": "In our tests HSE06 closed several narrow gaps, of up to 0.3 eV, and an optical one of 0.75 eV. A zero can also be false where the real crystal has a lower symmetry."}, "structure": {"cell": {"a": 3.206, "b": 6.796, "c": 6.095}, "sites": [["Ru", "2a", 0, 0.0682, 0], ["Ru", "2b", 0.5, 0.4664, 0.0139], ["Ge", "2a", 0, 0.324, 0.7252], ["Sb", "2b", 0.5, 0.1889, 0.3207]], "relaxed_in": "r²SCAN", "starting_structure": "a calculated one from the Open Quantum Materials Database"}, "values": {"band_gap_eV": 0.0, "band_gap_with_spin_orbit_eV": 0.0}, "ground_state": {"method": "r²SCAN", "program": "dft", "energy_above_hull_meV_per_atom": 86, "band_gap_eV": 0.0, "band_gap_with_spin_orbit_eV": 0.0, "magnetic_order": "none"}, "notes_on_the_results": {"notes": ["When HSE06 is made self-consistent with spin–orbit coupling, there is still no gap."]}, "run_times": {"this_property": ["HSE06 single point with band energies (8 atoms, 108 k-points, bands at 12 k-points): 27 s on 16 vCPUs (Intel Xeon).", "r²SCAN+SOC single point with band energies (8 atoms, 216 k-points, with a search for the band edges over many further k-points): 14 s on 16 vCPUs (AMD EPYC).", "HSE06+SOC single point with band energies (8 atoms, 108 k-points, bands at 4 k-points): 5.0 min on 16 vCPUs (AMD EPYC).", "Together these used 91 vCPU-minutes."]}}